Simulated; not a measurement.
{"property": "formation energy and charge levels of a defect in a 2D semiconductor or insulator", "host": "monolayer SnS₂ (1T)", "formula": "SnS2", "defect": "the atoms of NH₂ on a site of S", "symbol": "NH₂_S", "series": ["Groups on a site of S, in monolayer SnS₂, with what is put in changing", "Monolayers with NH₂ on the site of an anion, with the host changing"], "method": "Plane-wave PAW DFT in our DFT code, on a free-standing monolayer that repeats only in its plane, with no symmetry and no vibrations. r²SCAN+rVV10 made 79 rough relaxations in a cell of 36 sites at one k-point, from different sites, remade bonds, random moves and net spins, and from the lowest neutral shapes among 120 relaxations in a learned potential. The search had no starts from the learned potential PET-MAD. In 3,051 other cases its starts gave a neutral form over 0.1 eV (4% of a typical gap) below the other first starts' in 1.0%, and such a form of another defect in 2.4%. That test covered only neutral states. r²SCAN+rVV10 relaxed the lowest few at each charge in the main cell of 108 sites at Γ, and HSE06, which has no dispersion here, relaxed the lowest few of those, and each charge's shape at the next. r²SCAN+rVV10 also tried HSE06's lowest. rev-vdW-DF2 relaxed only r²SCAN+rVV10's lowest, or failing that HSE06's. Each of these three functionals has its own lattice, which is held. Forces were brought under 0.025 eV/Å. The charges from −2 to +2 were tried. The screened hybrid is a single point on HSE06's structure. It is r²SCAN with a share of exact exchange that follows the sheet's calculated screening, from 13% at short range to 100% at long range. Spin–orbit coupling is only in the values that name it, which are single points with any moment along the normal. Each listed charge's lowest state in the main cell was tested by our DFT code's search for lower electronic states. A charged cell is corrected to a lone defect by our own form of the dielectric-slab correction (after Komsa and others, Phys. Rev. X 4, 031044), with r²SCAN+rVV10's static polarisabilities and the far atoms' potentials.", "lab_check_and_known_error": "This kind missed its lab check for levels, sites and ionisation energies, and passed it for the type of doping. The levels were measured by tunnelling in Mo and W dichalcogenides on substrates, while these sheets are free, and are themselves uncertain by 0.1 to 0.35 eV. With spin–orbit shifts added, HSE06's one-electron levels missed 21 measured depths by 0.30 eV on average (14% of the gap, against a mark of 10%), mostly by being shallower, and ordered 87% of clearly different pairs rightly. Its charge transition levels missed 12 by 0.29 eV (15%), the screened hybrid's by 0.27 (14%), and both ordered only 55% rightly. HSE06 had the measured type of doping in 24 of 26 cases, and the site, shape or spin in 10 of 14, some of them measured on thicker crystals, and two hosts' ionisation energies missed by 3% on average. Before doubtful measurements were set aside those were 25 of 29, 10 of 15 and, for three hosts, 6%. No formation energy was checked against a measurement. In r²SCAN+rVV10, and mostly in Mo and W dichalcogenides, a cell about twice as large moved formation energies and levels by 0.02 eV on average (under 1% of the mean energy or gap), though a shallow carrier's can move by 0.2. In that functional VASP repeated 49 formation energies to 0.02 eV on average (0.7% of their mean size), and 99 levels to under 0.01 eV (0.3% of the gap). In 59 cases from across this kind, a search with three times the starts found an HSE06 state that was over 0.1 eV lower (4% of a typical gap) at 10 of 195 charges, by up to 0.85 eV, though at none in a Mo or W dichalcogenide.", "definitions": "A defect counts as named while its guests stay near their sites and no other atom leaves its own by most of a bond. Other defects of the same atoms, such as swaps, weren't searched in full. Charge transition levels are thermodynamic, between the lowest shapes and spins found at each charge, and include the weakly screened energy of charging a sheet in vacuum. Of the band gaps, only the screened hybrid's and G₀W₀'s have that energy too, so a level just beyond another method's edge (a negative depth) can be inside a free sheet's gap. The screened hybrid's depths can be a few tenths of an eV too large, as its gap is mostly wider than G₀W₀'s and lacks spin–orbit coupling. A substrate or a dielectric would narrow the gap, and make donors and acceptors shallower. A carrier spreads over the cell if its mean weight on the outer half of the atoms is over 60% of that on all. A charge that is only such a carrier isn't counted, and a method that doesn't hold a charge has no value for its levels. A defect that is positive at mid-gap acts as a donor, and one that is negative as an acceptor, while a neutral one may still be a deep trap. There two charges are given where a level lies within 0.1 eV, and a neutral defect's spread carrier counts as given up. The screening length is 2π times the in-plane polarisability. One-electron levels are Kohn–Sham eigenvalues above that method's valence band, aligned by the far atoms with no charge correction. They're among the ten bands on either side of the last filled one, less those that spread over the cell. Without spin or spin–orbit coupling each holds two electrons. HSE06's solid reservoirs have r²SCAN+rVV10's cells, which are scaled to its own minimum unless they hold layers, chains or molecules. In a limit that is rich in one of the host's elements, the monolayer sets the other's, and no further compound is considered. A method in which the monolayer is unstable against its elements has no such limits. Heights count from the bent sheet, and nearest atoms are in Å from the defect's middle, with z along the normal. Moments are Hirshfeld's. A small v is a vacancy.", "notes": ["At the charge +2, r²SCAN+rVV10 didn't hold a further hole at the defect.", "At the charge -2, r²SCAN+rVV10 didn't hold a further electron at the defect.", "In HSE06 the charge -1 is stable over less than 0.15 eV, which is within the method's error."], "host_values": {"lattice_constants_Å": {"HSE06": [3.66], "r²SCAN+rVV10": [3.655], "rev-vdW-DF2": [3.683]}, "bonds_in_HSE06_Å": {"Sn–S": [2.56]}, "band_gap_eV": {"HSE06": 2.52, "screened hybrid": 3.58, "r²SCAN+rVV10": 1.95, "rev-vdW-DF2": 1.48, "r²SCAN+rVV10 with spin–orbit coupling": 1.96, "G₀W₀ from r²SCAN, on HSE06's structure": 3.38}, "valence_band_from_the_vacuum_eV": {"HSE06": -7.44, "screened hybrid": -8.03, "r²SCAN+rVV10": -7.11, "rev-vdW-DF2": -6.95, "r²SCAN+rVV10 with spin–orbit coupling": -7.11}, "static_screening_length_in_r²SCAN+rVV10_Å": 46.2, "carriers_trapped_by_the_perfect_sheet": {"about": "In the same cells and methods, the sheet with no defect was searched for a pair of holes or of electrons that traps itself, from joined atoms and broken bonds, and in HSE06 for a single carrier, from a few distortions. A positive depth means that they are lower trapped than in the band, and a negative one that the state is metastable. No barrier to trapping was calculated, and none of this was checked against a measurement.", "states": [{"carriers": "two holes", "structure_in_HSE06": "Of the host's atoms, these have drawn together: S–S from 3.66 to 2.11 Å. Of the host's atoms, these have drawn apart: S–Sn from 2.56 to 3.73 Å and S–Sn from 2.56 to 3.74 Å. The sheet bends by 0.2 Å across the cell.", "transition": "(+2/0)", "above_the_valence_band_eV": {"HSE06": 0.08, "screened hybrid": 0.51, "r²SCAN+rVV10": -0.37}}]}, "formation_energy_eV_per_formula_unit": {"HSE06": -1.36, "r²SCAN+rVV10": -1.38, "rev-vdW-DF2": -1.11}}, "formation_energy_when_neutral_eV": {"caution": "Some of these results are doubtful; see the notes after them.", "from N₂ gas, H₂ gas and α-S": {"HSE06": 0.64, "r²SCAN+rVV10": 0.42, "rev-vdW-DF2": 0.25}, "on the two limits": "They are lower bounds, since a guest's own compounds with the host's elements may form first, which can raise them by several eV.", "Sn-rich, with N from N₂ gas and H from H₂ gas": {"HSE06": -0.04, "r²SCAN+rVV10": -0.27, "rev-vdW-DF2": -0.3}, "S-rich, with N from N₂ gas and H from H₂ gas": {"HSE06": 0.64, "r²SCAN+rVV10": 0.42, "rev-vdW-DF2": 0.25}, "notes_on_the_results": {"caution": ["The defect overlaps its images, so this value depends on the cell's size. In r²SCAN+rVV10 it moves by +0.20 eV from Γ to the zone's boundary. In r²SCAN+rVV10 and rev-vdW-DF2 a carrier spreads over the cell, unlike in HSE06."]}}, "charge_with_the_Fermi_level_at_mid_gap": {"HSE06": "+1", "screened hybrid": "+1", "r²SCAN+rVV10": "+1", "rev-vdW-DF2": "+1"}, "charges_stable_within_the_gap": {"HSE06": [1, 0, -1], "screened hybrid": [1, 0, -1]}, "charge_transition_levels": [{"transition": "(+1/0)", "caution": "Some of these results are doubtful; see the notes after them.", "from_the_vacuum_eV": {"HSE06": -5.39, "screened hybrid": -5.47, "r²SCAN+rVV10": -5.55, "rev-vdW-DF2": -5.83, "r²SCAN+rVV10 with spin–orbit coupling": -5.54}, "above_the_valence_band_eV": {"HSE06": 2.05, "screened hybrid": 2.55, "r²SCAN+rVV10": 1.57, "rev-vdW-DF2": 1.11, "r²SCAN+rVV10 with spin–orbit coupling": 1.57}, "below_the_conduction_band_eV": {"HSE06": 0.48, "screened hybrid": 1.03, "r²SCAN+rVV10": 0.39, "rev-vdW-DF2": 0.37, "r²SCAN+rVV10 with spin–orbit coupling": 0.39}, "notes_on_the_results": {"caution": ["The defect overlaps its images, so this value depends on the cell's size. In r²SCAN+rVV10 it moves by +0.18 eV from Γ to the zone's boundary. In r²SCAN+rVV10, rev-vdW-DF2 and r²SCAN+rVV10 with spin–orbit coupling a carrier spreads over the cell, unlike in HSE06."]}}, {"transition": "(0/-1)", "caution": "Some of these results are doubtful; see the notes after them.", "from_the_vacuum_eV": {"HSE06": -4.98, "screened hybrid": -4.99, "r²SCAN+rVV10": -4.97, "r²SCAN+rVV10 with spin–orbit coupling": -4.96}, "above_the_valence_band_eV": {"HSE06": 2.46, "screened hybrid": 3.04, "r²SCAN+rVV10": 2.15, "r²SCAN+rVV10 with spin–orbit coupling": 2.15}, "below_the_conduction_band_eV": {"HSE06": 0.06, "screened hybrid": 0.55, "r²SCAN+rVV10": -0.19, "r²SCAN+rVV10 with spin–orbit coupling": -0.19}, "notes_on_the_results": {"caution": ["In r²SCAN+rVV10 and r²SCAN+rVV10 with spin–orbit coupling a carrier spreads over the cell, unlike in HSE06."]}}], "agreement_of_the_methods": "HSE06, r²SCAN+rVV10 and rev-vdW-DF2 agree on the sign of the formation energy from the elements, and span 0.39 eV, or 61% of the largest. HSE06, screened hybrid, r²SCAN+rVV10 and rev-vdW-DF2 agree on its charge at mid-gap. From the vacuum, the 4 functionals' (+1/0) levels span 0.44 eV, or 17% of HSE06's gap. From the vacuum, the 3 functionals' (0/-1) levels span 0.02 eV, or 1% of HSE06's gap.", "states": [{"charge": 1, "method": "HSE06", "net_spin_μB": 0, "structure": "One N lies 0.17 Å inwards and 0.48 Å sideways from a site of S, with 2 H at 1.02 Å and 2 Sn at 2.25 Å. From it, that site's other neighbours are 1 Sn at 3.35 Å. One H lies 0.25 Å outwards and 0.46 Å sideways from a site of S, with 1 N at 1.02 Å. One H lies 0.63 Å outwards and 1.09 Å sideways from a site of S, with 1 N at 1.02 Å.", "Bader_charges_e": ["N -1.29", "H +0.38", "H +0.41"], "one_electron_levels_in_the_gap_eV": {"HSE06": [], "r²SCAN+rVV10 with spin–orbit coupling": []}, "charge_correction_eV": 0.63, "nearest_atoms": ["N -0.10 -0.05 1.24", "H 0.72 0.41 1.64", "H -0.62 -0.36 2.06", "Sn 0.24 -1.92 0.04", "Sn -1.54 1.17 0.04", "S -1.55 -3.00 1.48", "S -3.38 0.16 1.48", "Sn 2.39 1.38 -0.48", "S -1.56 -0.90 -1.43", "S 3.89 0.28 1.26", "S 2.19 3.23 1.26", "S 2.06 -0.87 -1.48", "S 0.27 2.22 -1.48", "S 2.12 -2.90 1.45", "S -1.45 3.29 1.45", "Sn -3.39 -1.96 0.02"]}, {"charge": 0, "method": "HSE06", "net_spin_μB": 1, "structure": "One N lies 0.21 Å inwards and 0.54 Å sideways from a site of S, with 2 H at 1.02 Å and 2 Sn at 2.25 Å. From it, that site's other neighbours are 1 Sn at 3.19 Å. One H lies 0.24 Å outwards and 0.38 Å sideways from a site of S, with 1 N at 1.02 Å. One H lies 0.56 Å outwards and 1.21 Å sideways from a site of S, with 1 N at 1.02 Å.", "largest_moments_μB": ["Sn 0.26", "S 0.13", "S 0.13", "S 0.12", "S 0.12"], "Bader_charges_e": ["N -1.29", "H +0.38", "H +0.40"], "one_electron_levels_in_the_gap_eV": {"HSE06": ["1.81: up, filled, 64% on S, 32% on Sn"], "r²SCAN+rVV10 with spin–orbit coupling": []}, "nearest_atoms": ["N 0.07 -0.04 1.21", "H -0.72 0.42 1.66", "H 0.65 -0.38 1.98", "Sn -0.35 -1.88 -0.03", "Sn 1.45 1.24 -0.03", "Sn -2.38 1.38 -0.26", "S 1.48 -2.95 1.42", "S 3.30 0.20 1.42", "S 1.47 -0.85 -1.49", "S -2.27 3.45 1.42", "S -4.13 0.23 1.42", "S 1.41 3.32 1.46", "S -2.17 -2.88 1.46", "S -0.29 2.35 -1.49", "S -2.18 -0.92 -1.49", "Sn 3.30 -1.91 -0.05"], "next_states_found": [{"higher_by_eV": {"HSE06": 0.05}, "net_spin_μB": 1, "structure": "One N lies 0.18 Å inwards and 0.48 Å sideways from a site of S, with 2 H at 1.02 Å and 2 Sn at 2.25 Å. From it, that site's other neighbours are 1 Sn at 3.33 Å. One H lies 0.24 Å outwards and 0.46 Å sideways from a site of S, with 1 N at 1.02 Å. One H lies 0.62 Å outwards and 1.09 Å sideways from a site of S, with 1 N at 1.02 Å."}]}, {"charge": -1, "method": "HSE06", "net_spin_μB": 0, "structure": "One N lies 0.22 Å inwards and 0.69 Å sideways from a site of S, with 2 H at 1.02 Å and 2 Sn at 2.25 Å. From it, that site's other neighbours are 1 Sn at 3.07 Å. One H lies 0.31 Å outwards and 0.16 Å sideways from a site of S, with 1 N at 1.02 Å. One H lies 0.47 Å beyond the sheet's outer plane of atoms, leaning from its nearest atom, with 1 N at 1.02 Å. The sheet bends by 0.2 Å across the cell.", "Bader_charges_e": ["N -1.29", "H +0.38", "H +0.39"], "one_electron_levels_in_the_gap_eV": {"HSE06": ["0.18: filled, 93% on S, 7% on Sn", "1.57: filled, 64% on S, 30% on Sn, 5% on H"], "r²SCAN+rVV10 with spin–orbit coupling": ["0.10 (×2): filled", "1.61 (×2): filled"]}, "charge_correction_eV": 0.56, "nearest_atoms": ["N 0.02 -0.01 1.25", "H -0.71 0.41 1.80", "H 0.69 -0.40 1.92", "Sn -0.55 -1.77 -0.03", "Sn 1.26 1.36 -0.03", "Sn -2.48 1.43 0.24", "S 3.15 0.30 1.38", "S 1.32 -2.88 1.38", "S 1.28 -0.74 -1.52", "Sn 3.11 -1.80 -0.11", "S -0.48 2.50 -1.39", "S -2.40 -0.83 -1.39", "S 1.27 3.43 1.51", "S -2.33 -2.81 1.51", "S -4.53 0.19 1.67", "S -2.43 3.83 1.67"]}], "lowest_neutral_shapes_of_the_search": [{"method": "r²SCAN+rVV10, roughly, in the small cell", "above_the_lowest_eV": 0.0, "net_spin_μB": 1, "structure": "One N lies 0.22 Å inwards and 0.54 Å sideways from a site of S, with 2 H at 1.02 Å and 2 Sn at 2.26 Å. From it, that site's other neighbours are 1 Sn at 3.14 Å. One H lies 0.25 Å outwards and 0.37 Å sideways from a site of S, with 1 N at 1.02 Å. One H lies 0.54 Å outwards and 1.22 Å sideways from a site of S, with 1 N at 1.02 Å."}, {"method": "r²SCAN+rVV10, roughly, in the small cell", "above_the_lowest_eV": 0.22, "net_spin_μB": 1, "structure": "One N lies 0.19 Å inwards and 0.48 Å sideways from a site of S, with 2 H at 1.02 Å and 2 Sn at 2.25 Å. From it, that site's other neighbours are 1 Sn at 3.28 Å. One H lies 0.23 Å outwards and 0.47 Å sideways from a site of S, with 1 N at 1.02 Å. One H lies 0.61 Å outwards and 1.09 Å sideways from a site of S, with 1 N at 1.02 Å."}, {"method": "r²SCAN+rVV10, roughly, in the small cell", "above_the_lowest_eV": 0.69, "net_spin_μB": 1, "structure": "One N lies 0.62 Å inwards and 0.05 Å sideways from a site of S, with 1 H at 1.02 Å and 3 Sn at 2.21 (×2) and 2.23 Å. One H lies 0.40 Å outwards and 0.08 Å sideways from a site of S, with 1 N at 1.02 Å. One H lies 0.87 Å beyond the sheet's outer plane of atoms, leaning from its nearest atom, with 1 S at 1.36 Å."}], "run_times": ["r²SCAN+rVV10 single point in our DFT code (36 atoms): 12 s on 4 vCPUs (AMD EPYC).", "r²SCAN+rVV10 rough relaxations of the search, up to eight in turn, in our DFT code, 16 runs (38 atoms): 33 to 731 s each on 4 vCPUs (AMD EPYC 9755).", "relaxations with a learned potential, and not DFT (38 atoms): 6 s on one shared H100.", "r²SCAN+rVV10 single point in our DFT code, 5 runs (108 to 110 atoms): 35 to 194 s each on 16 vCPUs (AMD EPYC, AMD EPYC 9755).", "r²SCAN+rVV10 relaxation in our DFT code, 10 runs (110 atoms): 230 to 574 s each on 16 vCPUs (AMD EPYC 9755, Intel Xeon 6975P-C).", "HSE06 single point in our DFT code (108 atoms): 15 s on one H200.", "HSE06 relaxation in our DFT code, 8 runs (110 atoms): 15 to 29 s each on one H100.", "HSE06 search for a lower electronic state in our DFT code, 3 runs (110 atoms): 38 to 46 s each on one H100.", "r²SCAN+rVV10 search for a lower electronic state in our DFT code, 3 runs (110 atoms): 278 to 498 s each on 16 vCPUs (AMD EPYC 9755, Intel Xeon 6975P-C, Intel Xeon Platinum 8488C).", "screened hybrid single point in our DFT code (108 atoms): 28 s on one H200.", "screened hybrid single point with a search for a lower electronic state in our DFT code, 3 runs (110 atoms): 52 to 116 s each on one H100.", "rev-vdW-DF2 single point in our DFT code (108 atoms): 37 s on 16 vCPUs (AMD EPYC).", "rev-vdW-DF2 relaxation with a search for a lower electronic state in our DFT code, 3 runs (110 atoms): 201 to 408 s each on 16 vCPUs (AMD EPYC 9755).", "r²SCAN+rVV10 spin–orbit single point in our DFT code (108 atoms): 14 s on one H200.", "r²SCAN+rVV10 spin–orbit single point with a search for a lower electronic state in our DFT code, 3 runs (110 atoms): 13 to 32 s each on one H100."]}